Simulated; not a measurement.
{"formula": "AgOs2O2Br6", "space_group": "Cm", "property": "Mössbauer parameters", "of": {"nucleus": "189Os"}, "method": {"name": "r²SCAN+rVV10", "program": "dft", "known_error": "These runs use's own PAW data, which differ from the ground state's."}, "notes": ["The parameters are for atoms at rest. Velocities are for the γ ray of 36.2 keV. The coupling is eQVzz, for the ground level's tabulated quadrupole moment Q of +860 mb (Stone, IAEA, INDC(NDS)-0833, 2021). A site's number counts its element's sites in the structure's order.", "The isomer shift is against a source of ¹⁸⁹Ir, from the density at the nucleus by a straight line that is fitted to the measured shifts of 5 sites. So few sites, none of them in an alloy, make the known error itself unsure, and three of them are complex ions, which we calculated in salts of our own choice. We haven't compared this nucleus's calculated couplings with measured ones.", "Spin–orbit coupling is left out, which can move the gradients at and beside Os. In our tests it moved some heavy elements' by next to nothing, and Bi's in Bi₂Se₃ by over half."], "structure": {"cell": {"a": 12.853, "b": 3.669, "c": 11.193, "beta": 108.37}, "sites": [["Ag", "2a", 0, 0, 0], ["Os", "2a", 0.1769, 0, 0.3558], ["Os", "2a", 0.351, 0, 0.6959], ["O", "2a", 0.6783, 0, 0.358], ["O", "2a", 0.8498, 0, 0.6943], ["Br", "2a", 0.1473, 0, 0.5708], ["Br", "2a", 0.2128, 0, 0.1501], ["Br", "2a", 0.3193, 0, 0.9056], ["Br", "2a", 0.3811, 0, 0.4822], ["Br", "2a", 0.5514, 0, 0.8142], ["Br", "2a", 0.9771, 0, 0.2427]], "relaxed_in": "r²SCAN+rVV10", "starting_structure": "a guess, made by putting other elements into another crystal's structure, and relaxing or resizing it with learned potentials"}, "values": {"sites": {"Os1": {"isomer_shift_mm_per_s": 0.41, "quadrupole_coupling_mm_per_s": -12.03, "Vzz_1e21_V_per_m2": -16.9, "asymmetry": 0.35, "Vzz_axis": "along b (towards a neighbouring O)"}, "Os2": {"isomer_shift_mm_per_s": 0.49, "quadrupole_coupling_mm_per_s": -13.63, "Vzz_1e21_V_per_m2": -19.1, "asymmetry": 0.38, "Vzz_axis": "along b (towards a neighbouring O)"}}, "mean_isomer_shift_mm_per_s": 0.45}, "ground_state": {"method": "r²SCAN+rVV10", "program": "dft", "energy_above_hull_meV_per_atom": 0, "magnetic_order": "none", "kind_of_order_is_decided_in_this_method": false}, "notes_on_the_results": {"notes": ["By Löwdin's projections in the DFT code, Os1's d orbitals hold 6.32 electrons, and dxy + dx²−y² − (dxz + dyz)/2 − dz² is +0.84, with z along the axis of Vzz; Os2's d orbitals hold 6.34 electrons, and dxy + dx²−y² − (dxz + dyz)/2 − dz² is +0.82, with z along the axis of Vzz. These counts move charge from anions to cations, so they compare only between sites with like neighbours, and to about 0.03 electron. A positive imbalance makes Vzz more positive, but uneven p orbitals, which aren't counted, often outweigh it."]}, "run_times": {"this_property": ["r²SCAN+rVV10 single point with electric field gradients (11 atoms, 800 k-points): 69 s on 4 vCPUs (Intel Xeon).", "r²SCAN+rVV10 single point with electric field gradients on a coarser k-mesh as a check (11 atoms, 400 k-points): 86 s on 4 vCPUs (Intel Xeon).", "r²SCAN+rVV10 single point (11 atoms, 432 k-points, spin-polarised): 2.7 min on 16 vCPUs (Intel Xeon).", "Together these used 54 vCPU-minutes."]}}